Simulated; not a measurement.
{"formula": "WRh3Zn2", "space_group": "P4/mmm", "property": "orbital make-up of the electronic states", "method": {"name": "r²SCAN, with Löwdin's projections of the states", "program": "our DFT code", "known_error": "In our tests on 61 crystals, our DFT code and VASP agreed within 0.05 eV on a centre and 1 point on a share nine times in ten, but another choice of orbitals often changes a share by 10 to 60% of itself, and typically moves a centre by 0.1 eV, or by 0.3 for an early metal's d and 0.7 for a metal's p."}, "notes": ["Our DFT code projects the states on free atoms' orbitals, made orthogonal by Löwdin's method, and our own script averages over energy, so counts and shares are approximate.", "A shell's centre is the mean energy of the middle 80% of its filled states, over all its element's atoms, and its marks are the means around their 10% and 90% points. Its count includes its share of the bonds, so a formally empty shell has one too.", "In our tests against measurement (in arXiv:1505.05245 and arXiv:2007.11150), r²SCAN put the d states of Zn and Cd 1.6 to 3.2 eV too high.", "Energies are from the Fermi level, and states are counted down to −12 eV, or −17 for W 5d and Zn 3d. A shell may have gaps between its marks, so its centre is a mean and needn't be a level. Weight in a distant band can pull a mark far out, and the centre too.", "Densities of states are of both spins, and are converged to about 5%, except beside narrow peaks and in dips. Those at the Fermi level are averaged over about 0.1 eV, so beside a steep edge they take in its tail.", "The rest of the states lies in shells that aren't named, such as most elements' outer s, or in no orbital, as between the atoms. Most metals' empty p shells aren't projected on, so their neighbours' counts and shares take in part of that weight.", "These states are calculated without spin–orbit coupling, which would split W 5d."], "structure": {"cell": {"a": 2.847, "c": 10.174}, "sites": [["W", "1a", 0, 0, 0], ["Rh", "1d", 0.5, 0.5, 0.5], ["Rh", "2h", 0.5, 0.5, 0.1767], ["Zn", "2g", 0, 0, 0.3429]], "relaxed_in": "r²SCAN", "starting_structure": "a calculated one from the Alexandria database"}, "values": {"filled_shells": {"W 5d": {"electrons_per_atom": 4.7, "centre_eV": -3.01, "lower_mark_eV": -5.3, "upper_mark_eV": -0.6}, "Rh 4d": {"electrons_per_atom": 8.5, "centre_eV": -2.59, "lower_mark_eV": -5.2, "upper_mark_eV": -0.7}, "Zn 3d": {"electrons_per_atom": 10.0, "centre_eV": -6.99, "lower_mark_eV": -7.4, "upper_mark_eV": -6.0}}, "states_at_the_fermi_level_per_eV_per_atom": 0.55, "mean_states_per_eV_per_atom_in_ranges_from_the_fermi_level": {"−1.5 to 0 eV": 1.01, "−0.3 to 0 eV": 0.61, "0 to 0.3 eV": 0.46, "0 to 1.5 eV": 0.43}, "shares_at_the_fermi_level_percent": {"Rh 4d": 56, "W 5d": 24, "Zn 3d": 1, "the rest": 19}, "states_at_the_fermi_level_per_eV_per_atom_of_its_element": {"W 5d": 0.8, "Rh 4d": 0.61, "Zn 3d": 0.021}}, "ground_state": {"method": "r²SCAN", "program": "our DFT code", "energy_above_hull_meV_per_atom": 37, "magnetic_order": "none"}, "notes_on_the_results": {"notes": ["Within 1.5 eV of the Fermi level the density of states, per eV and atom and averaged over about 0.1 eV, is highest (1.60) at −0.85 eV. Within 1.5 eV of the Fermi level it is lowest (0.33) at +0.60 eV."]}, "run_times": {"this_property": ["Our DFT code, r²SCAN single point with density of states (6 atoms, 576 k-points, 3,703-point k-mesh for the density of states): 31 s on 4 vCPUs (AMD EPYC)."]}}